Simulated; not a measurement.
{"material": "amorphous SiO₂/largely crystalline HfO₂ with an oxide layer of 75% Ra and 25% Y", "family": "dipole layers between amorphous silica and largely crystalline hafnia", "design": {"dopant": "Ra", "codopant": "Y", "share": 25}, "added_cations_1e14_per_cm2": {"Ra": 5.44, "Y": 1.81}, "method": "Learned potentials made this structure. NEP89 quenched the two films, and PET-MAD relaxed them, and then, with every mass set to 25 u, melted the middle of the stack at 5000 K, held it at 3200 K for 4.5 ps, cooled it to 1400 K in 9 ps and then to 100 K, and relaxed it. r²SCAN at 500 eV (PAW, Γ point, dipole correction) then relaxed it for up to 12 steps, towards 0.12 eV/Å. Atoms tagged 0 stayed where the potentials put them, and those tagged 2 moved as one body. The undoped stacks' and crystalline oxides' values were calculated beforehand in the DFT code, with the same PAW files. A threshold shift is the vacuum step of a blank, which is the same stack with a layer of HfO₂, less this stack's.", "check_against_measurements": "This method missed its check: for six elements, differences between mean shifts were 0.32 V off, where 0.25 was allowed and predicting no change gives 0.44. That supports a large change's direction, and not its size. The other quantities are unchecked. No measured shift was compared for Ra. Measured with Y alone, in other stacks: −0.14 V for 0.1 nm of its oxide, and −0.22 V for 0.7 nm (Zheng et al., IEEE Transactions on Electron Devices, 2022).", "limits": "There is no silicon channel, gate metal or fixed charge, and the layer was put at the interface by hand. The potentials have no explicit long-range electrostatics. PET-MAD's energies favour large dipoles more than r²SCAN's do, so it probably exaggerates differences between layers. The slab's free faces can set its gap. The melt's height is fixed by an assumed volume for each oxide, which the added thickness mostly repeats.", "note": "This is one small glass. Its step scatters from glass to glass by 0.6 to 1.2 V, depending on the layer, so only the mean of many is a prediction. A state's shares are as the DFT code divides it among the atoms, and another division would give other shares.", "zero_of_the_shifts": "The blank only adds HfO₂ to HfO₂, which should shift nothing, yet its vacuum step lies 0.26 ± 0.05 V from that of the stack with no layer, for an unknown cause. So the zero of these shifts is unsure by about that much, and those from the blank were mostly more negative than the measured ones.", "threshold_shift_of_all_cells_V": {"mean": -0.952, "standard_error": 0.089, "cells": 128, "mean_from_the_stack_with_no_layer": -0.687}, "r2SCAN": {"vacuum_step_hafnia_less_silica_eV": -0.506, "slab_gap_eV": 3.811, "highest_filled_state_shares": {"Si": 0.0, "O": 0.94, "Hf": 0.02, "Ra": 0.03, "Y": 0.0}, "lowest_empty_state_shares": {"Si": 0.03, "O": 0.58, "Hf": 0.24, "Ra": 0.12, "Y": 0.04}, "threshold_shift_V": -0.455, "largest_force_left_eV_per_angstrom": 0.352, "dopants": {"Ra": {"effective_coordination_number": 5.87, "oxygen_bond_angstrom": 2.753, "share_of_its_oxygens_on_Si": 0.11, "share_of_its_oxygens_on_Hf": 0.89}, "Y": {"effective_coordination_number": 4.41, "oxygen_bond_angstrom": 2.233, "share_of_its_oxygens_on_Si": 0.44, "share_of_its_oxygens_on_Hf": 0.67}}, "Si_O_Si_bridges": 44, "oxygens_on_one_Si": 8, "O_O_bonds": 0}, "structure_from_the_learned_potentials": {"cell_angstrom": [10.5, 10.5, 30.0], "elements": "Si O Si O O Si Si O Si O O O O Si O Si O O O O Si O Si O O Si Si Si O O O O Si O O Si O O O Si O O O Si O Si O O O O O O O Si Si O O O O O O O Si Si Si O Si O O Si O O Hf Hf Hf Hf Hf O O O Hf Hf O Hf Hf O O O O O O Hf O O O O O O Hf Hf O Hf O O O O O O Hf O O O Hf O Hf O Hf Hf O O O O O Hf O Hf O O O O O Hf Hf O Hf Hf O O O O O O O O O Ra Ra O O O O Ra Y Ra O Y O O Ra Ra O", "tags": "11110010100100000000010111100001010100101010001010110011000111111111001122212222211122112112121211111212111212122212112122121212122112212111212211111111111111111", "positions_angstrom": [[7.119, 4.762, 9.271], [5.443, 2.318, 12.457], [2.153, 0.708, 13.652], [3.014, 3.727, 14.701], [0.617, 8.298, 5.937], [5.634, 7.336, 8.618], [5.841, 3.789, 11.859], [6.863, 6.361, 9.067], [9.647, 7.207, 11.448], [8.092, 10.269, 8.014], [0.619, 5.64, 6.073], [4.933, 8.048, 9.902], [3.835, 1.949, 5.447], [0.667, 4.243, 6.903], [4.625, 6.351, 7.792], [8.202, 0.136, 6.419], [4.425, 3.103, 7.688], [7.179, 9.641, 5.607], [0.771, 4.534, 8.501], [8.822, 2.155, 8.648], [4.677, 1.736, 8.527], [5.954, 4.119, 10.246], [8.435, 2.931, 7.281], [2.299, 8.785, 9.806], [4.828, 4.736, 12.686], [2.043, 6.714, 11.924], [3.115, 1.099, 10.893], [1.352, 7.004, 6.533], [7.817, 1.752, 6.296], [5.42, 7.312, 5.446], [9.778, 3.491, 6.581], [8.645, 8.484, 11.594], [3.579, 0.453, 6.09], [0.742, 1.39, 14.293], [2.006, 3.444, 6.47], [3.668, 8.7, 10.646], [9.753, 10.49, 5.939], [1.272, 7.04, 8.166], [10.026, 6.676, 9.965], [5.799, 8.831, 6.012], [3.977, 10.204, 11.217], [2.869, 7.014, 5.984], [1.905, 0.839, 9.862], [7.788, 0.97, 9.062], [6.238, 1.427, 8.851], [0.658, 9.84, 6.435], [8.48, 4.522, 10.111], [2.009, 0.063, 5.88], [8.858, 6.032, 12.237], [0.725, 9.852, 8.044], [8.049, 0.442, 10.592], [9.295, 0.123, 12.928], [3.978, 0.544, 7.668], [3.627, 3.347, 6.293], [8.762, 4.449, 11.696], [10.47, 9.865, 10.58], [5.976, 8.555, 7.605], [4.214, 4.76, 5.694], [7.401, 4.099, 7.804], [0.586, 7.467, 12.212], [7.384, 4.008, 12.451], [4.066, 2.032, 10.013], [9.786, 0.519, 14.459], [0.851, 5.972, 9.288], [9.122, 10.051, 11.426], [3.322, 7.717, 11.889], [1.192, 9.947, 9.544], [10.063, 3.674, 12.1], [4.566, 9.791, 5.529], [4.319, 6.324, 6.189], [1.889, 9.673, 13.397], [1.896, 5.852, 10.552], [6.864, 4.383, 23.023], [9.452, 2.629, 24.121], [4.201, 9.632, 24.114], [6.553, 8.464, 18.538], [9.454, 9.629, 24.119], [8.305, 0.883, 24.547], [5.455, 6.13, 22.538], [2.733, 6.132, 22.734], [1.618, 4.382, 23.025], [4.484, 6.133, 20.241], [8.09, 7.616, 17.465], [2.685, 2.636, 20.387], [9.451, 6.128, 24.121], [5.495, 4.385, 24.498], [8.679, 2.866, 17.676], [1.63, 4.353, 20.967], [0.245, 7.884, 24.487], [4.434, 8.145, 20.446], [1.896, 2.47, 18.651], [1.618, 7.883, 23.018], [5.487, 4.432, 15.286], [8.303, 4.382, 24.549], [9.836, 9.837, 19.112], [0.244, 4.378, 24.495], [0.626, 7.786, 17.041], [7.387, 8.55, 20.375], [4.749, 2.777, 14.326], [7.415, 1.591, 16.906], [3.512, 1.038, 14.476], [6.867, 7.877, 23.019], [10.48, 5.081, 14.986], [2.73, 2.634, 22.737], [5.867, 1.61, 15.522], [7.133, 1.068, 20.918], [4.154, 1.111, 20.255], [0.206, 2.624, 22.539], [5.849, 2.44, 20.322], [7.985, 6.128, 22.727], [9.675, 7.205, 20.333], [5.452, 2.64, 22.538], [6.868, 0.882, 23.019], [2.73, 9.633, 22.726], [3.142, 9.667, 20.576], [5.494, 0.884, 24.486], [4.225, 5.772, 14.444], [9.295, 8.984, 20.79], [8.304, 7.875, 24.547], [4.232, 3.984, 20.146], [7.98, 2.634, 22.733], [3.054, 7.886, 24.544], [5.583, 7.154, 14.356], [4.201, 2.634, 24.124], [2.773, 6.378, 19.107], [1.615, 0.882, 23.02], [1.693, 0.844, 20.969], [3.054, 0.881, 24.545], [10.036, 9.621, 15.331], [0.203, 9.633, 22.534], [5.495, 7.883, 24.49], [9.567, 8.964, 17.31], [0.97, 6.194, 20.332], [3.054, 4.386, 24.554], [4.203, 6.133, 24.123], [3.055, 8.049, 17.507], [5.454, 9.628, 22.531], [1.67, 8.092, 20.968], [6.089, 2.161, 18.354], [0.071, 5.167, 18.971], [0.21, 6.128, 22.54], [2.427, 1.632, 12.269], [0.244, 0.877, 24.493], [7.977, 9.63, 22.737], [4.906, 8.86, 17.523], [5.629, 9.67, 13.914], [9.711, 2.036, 19.961], [2.286, 5.912, 13.292], [8.668, 1.354, 15.201], [2.669, 9.26, 16.013], [7.626, 10.153, 17.5], [1.531, 4.599, 17.065], [1.04, 3.935, 13.653], [3.662, 0.984, 17.287], [6.864, 4.143, 20.868], [1.365, 8.081, 14.863], [5.792, 6.532, 18.851], [2.511, 9.535, 18.748], [7.887, 5.685, 14.933], [8.093, 5.226, 18.937], [3.038, 6.615, 15.92]]}, "structure_after_r2SCAN": {"cell_angstrom": [10.5, 10.5, 30.0], "elements": "Si O Si O O Si Si O Si O O O O Si O Si O O O O Si O Si O O Si Si Si O O O O Si O O Si O O O Si O O O Si O Si O O O O O O O Si Si O O O O O O O Si Si Si O Si O O Si O O Hf Hf Hf Hf Hf O O O Hf Hf O Hf Hf O O O O O O Hf O O O O O O Hf Hf O Hf O O O O O O Hf O O O Hf O Hf O Hf Hf O O O O O Hf O Hf O O O O O Hf Hf O Hf Hf O O O O O O O O O Ra Ra O O O O Ra Y Ra O Y O O Ra Ra O", "tags": "11110010100100000000010111100001010100101010001010110011000111111111001122212222211122112112121211111212111212122212112122121212122112212111212211111111111111111", "positions_angstrom": [[7.144, 4.765, 9.27], [5.445, 2.366, 12.419], [2.193, 0.588, 13.653], [3.13, 3.595, 14.595], [0.617, 8.298, 5.937], [5.634, 7.336, 8.618], [5.844, 3.828, 11.81], [6.863, 6.361, 9.067], [9.68, 7.173, 11.439], [8.092, 10.269, 8.014], [0.619, 5.64, 6.073], [4.944, 8.044, 9.889], [3.835, 1.949, 5.447], [0.667, 4.243, 6.903], [4.625, 6.351, 7.792], [8.202, 0.136, 6.419], [4.425, 3.103, 7.688], [7.179, 9.641, 5.607], [0.771, 4.534, 8.501], [8.822, 2.155, 8.648], [4.677, 1.736, 8.527], [5.996, 4.056, 10.177], [8.435, 2.931, 7.281], [2.337, 8.772, 9.778], [4.807, 4.873, 12.425], [2.075, 6.663, 11.904], [3.14, 1.066, 10.898], [1.352, 7.004, 6.533], [7.817, 1.752, 6.296], [5.42, 7.312, 5.446], [9.778, 3.491, 6.581], [8.67, 8.436, 11.542], [3.579, 0.453, 6.09], [0.792, 1.266, 14.294], [2.006, 3.444, 6.47], [3.688, 8.685, 10.658], [9.753, 10.49, 5.939], [1.272, 7.04, 8.166], [10.042, 6.665, 9.943], [5.799, 8.831, 6.012], [4.001, 10.185, 11.193], [2.869, 7.014, 5.984], [1.916, 0.827, 9.869], [7.788, 0.97, 9.062], [6.238, 1.427, 8.851], [0.658, 9.84, 6.435], [8.519, 4.537, 10.078], [2.009, 0.063, 5.88], [8.932, 5.982, 12.231], [0.725, 9.852, 8.044], [8.083, 0.418, 10.568], [9.409, 0.046, 12.872], [3.978, 0.544, 7.668], [3.627, 3.347, 6.293], [8.799, 4.417, 11.666], [10.484, 9.809, 10.53], [5.976, 8.555, 7.605], [4.214, 4.76, 5.694], [7.401, 4.099, 7.804], [0.625, 7.425, 12.182], [7.4, 4.001, 12.397], [4.058, 2.027, 10.002], [9.858, 0.363, 14.419], [0.862, 5.966, 9.289], [9.146, 9.998, 11.391], [3.342, 7.676, 11.87], [1.223, 9.928, 9.54], [10.091, 3.601, 12.033], [4.566, 9.791, 5.529], [4.319, 6.324, 6.189], [1.907, 9.562, 13.383], [1.926, 5.823, 10.517], [7.316, 4.193, 22.977], [9.903, 2.44, 24.076], [4.653, 9.442, 24.068], [6.613, 8.212, 18.648], [9.905, 9.44, 24.073], [8.756, 0.693, 24.501], [5.907, 5.941, 22.492], [3.185, 5.942, 22.688], [2.069, 4.193, 22.98], [4.707, 5.958, 20.168], [8.277, 7.435, 17.533], [3.141, 2.499, 20.378], [9.902, 5.939, 24.075], [5.947, 4.196, 24.452], [9.03, 2.535, 17.581], [2.072, 4.2, 20.94], [0.696, 7.695, 24.442], [5.0, 8.143, 20.056], [2.317, 2.425, 18.668], [2.069, 7.693, 22.972], [5.611, 4.206, 15.091], [8.755, 4.193, 24.504], [9.985, 9.807, 19.028], [0.696, 4.188, 24.449], [0.812, 7.717, 17.035], [7.672, 8.221, 20.443], [4.855, 2.519, 14.332], [7.623, 1.375, 16.901], [3.516, 0.905, 14.52], [7.318, 7.688, 22.973], [10.566, 4.925, 14.9], [3.182, 2.445, 22.692], [5.977, 1.424, 15.576], [7.589, 0.826, 20.856], [4.578, 0.958, 20.184], [0.658, 2.435, 22.494], [6.318, 2.258, 20.292], [8.437, 5.939, 22.682], [10.21, 7.303, 20.372], [5.903, 2.451, 22.492], [7.319, 0.693, 22.974], [3.182, 9.443, 22.68], [3.529, 9.512, 20.496], [5.945, 0.694, 24.44], [4.287, 5.547, 14.331], [9.459, 8.985, 20.732], [8.756, 7.686, 24.501], [4.692, 3.883, 20.225], [8.432, 2.444, 22.687], [3.506, 7.696, 24.499], [5.701, 6.856, 14.333], [4.653, 2.444, 24.078], [3.051, 6.182, 18.999], [2.067, 0.692, 22.974], [2.152, 0.677, 20.923], [3.506, 0.691, 24.499], [10.1, 9.46, 15.288], [0.655, 9.444, 22.488], [5.947, 7.693, 24.445], [9.66, 8.824, 17.311], [1.273, 6.023, 20.309], [3.505, 4.196, 24.509], [4.654, 5.943, 24.078], [3.206, 7.847, 17.419], [5.905, 9.438, 22.485], [2.361, 7.807, 20.949], [6.372, 2.162, 18.313], [0.287, 4.919, 19.104], [0.662, 5.938, 22.495], [2.468, 1.557, 12.294], [0.696, 0.688, 24.448], [8.429, 9.44, 22.691], [5.138, 8.49, 17.295], [5.408, 9.302, 14.629], [10.18, 2.077, 19.925], [2.304, 5.837, 13.249], [8.719, 1.181, 15.134], [2.9, 9.07, 15.904], [7.688, 9.949, 17.514], [1.637, 4.416, 16.996], [1.122, 3.833, 13.554], [3.88, 0.854, 17.318], [7.406, 3.881, 20.818], [1.45, 7.927, 14.847], [6.035, 6.212, 18.818], [2.827, 9.368, 18.705], [7.932, 5.516, 14.86], [8.304, 4.927, 18.637], [3.125, 6.445, 15.828]]}, "run_times": ["melt and quench of 2 cells with the learned potential PET-MAD, 64 runs (161 atoms): 4,298 to 8,013 s each on 4 vCPUs (AMD EPYC).", "r²SCAN relaxation, 128 runs (161 atoms): 317 to 2,439 s each on 16 vCPUs (AMD EPYC, Intel Xeon).", "HSE06 single point, 4 runs (161 atoms): 705 to 939 s each on 16 vCPUs (AMD EPYC, Intel Xeon)."]}